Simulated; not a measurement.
{"formula": "C13H14N6O2", "space_group": "P-1", "property": "band gap", "method": {"name": "HSE06, without phonons or spin–orbit coupling, but for the values that name the coupling", "program": "dft", "known_error": ""}, "notes": ["Coordinates of k are in the reciprocal axes of the conventional cell."], "structure": {"cell": {"a": 8.092, "b": 9.233, "c": 9.38, "alpha": 108.51, "beta": 101.31, "gamma": 98.95}, "sites": [["C", "2i", 0.0142, 0.3745, 0.321], ["C", "2i", 0.0473, 0.5078, 0.7348], ["C", "2i", 0.0381, 0.7058, 0.1866], ["C", "2i", 0.0981, 0.7365, 0.6546], ["C", "2i", 0.1344, 0.1741, 0.4554], ["C", "2i", 0.1981, 0.7908, 0.162], ["C", "2i", 0.2163, 0.0898, 0.9786], ["C", "2i", 0.207, 0.3794, 0.3447], ["C", "2i", 0.256, 0.3097, 0.193], ["C", "2i", 0.29, 0.7585, 0.6871], ["C", "2i", 0.3427, 0.1639, 0.9271], ["C", "2i", 0.3822, 0.3946, 0.1505], ["C", "2i", 0.4265, 0.3192, 0.0147], ["H", "2i", -0.0136, 0.784, 0.2718], ["H", "2i", 0.0661, 0.3512, 0.9207], ["H", "2i", 0.1203, 0.929, 0.5777], ["H", "2i", 0.144, -0.0306, 0.9135], ["H", "2i", 0.1699, 0.8915, 0.1332], ["H", "2i", 0.2377, 0.7141, 0.0661], ["H", "2i", 0.2855, 0.4989, 0.4069], ["H", "2i", 0.3055, 0.8334, 0.2671], ["H", "2i", 0.3262, 0.6468, 0.6481], ["H", "2i", 0.3436, 0.8345, 0.6308], ["H", "2i", 0.35, 0.8103, 0.8125], ["H", "2i", 0.3748, 0.1024, 0.8208], ["H", "2i", 0.4464, 0.515, 0.224], ["H", "2i", 0.4727, 0.6198, 0.0202], ["O", "2i", 0.0849, 0.5857, 0.2445], ["O", "2i", 0.1951, 0.4901, 0.7605], ["N", "2i", 0.0379, 0.8427, 0.5954], ["N", "2i", 0.1736, 0.1605, 0.1094], ["N", "2i", 0.2194, 0.0977, 0.5312], ["N", "2i", 0.2479, 0.2857, 0.4405], ["N", "2i", 0.3895, 0.1674, 0.5618], ["N", "2i", 0.409, 0.2789, 0.5075]], "relaxed_in": "r²SCAN+rVV10", "starting_structure": "a measured one from the Crystallography Open Database"}, "values": {"band_gap_eV": 3.97, "gap_type": "indirect", "valence_top_at": "Γ", "conduction_bottom_at": "zone-boundary point k = (0.5, 0.5, −0.5)", "least_direct_gap_eV": 4.08, "least_direct_gap_at": "zone-boundary point k = (0.5, 0, 0)", "band_gap_with_spin_orbit_eV": 3.97}, "ground_state": {"method": "r²SCAN+rVV10", "program": "dft", "energy_above_hull_meV_per_atom": 248, "band_gap_eV": 3.13, "magnetic_order": "none"}, "notes_on_the_results": {"notes": ["Spin–orbit coupling doesn't change the gap in r²SCAN on this structure, and so is taken not to change HSE06's.", "The remaining notes are on the crystal's structure and ground state.", "Its volume ends 8% smaller than in the measured structure from which it began. The calculation leaves out thermal and zero-point expansion."]}, "run_times": {"this_property": ["HSE06 single point with band energies (70 atoms, 12 k-points, bands at 6 k-points): 52 s on 32 vCPUs (Intel Xeon).", "r²SCAN single point, 2 runs (70 atoms): 22 s (18 k-points) and 32 s (80 k-points) on 16 vCPUs (Intel Xeon).", "r²SCAN single point with band energies, 2 runs (70 atoms, 18 k-points): 18 s (bands at 52 k-points) and 27 s (bands at 77 k-points) on 16 vCPUs (Intel Xeon).", "r²SCAN+SOC single point with band energies (70 atoms, 18 k-points, with a search for the band edges over many further k-points): 36 s on 16 vCPUs (Intel Xeon).", "Together these used 64 vCPU-minutes.", "Of these, the runs added for a study of the band edges with spin–orbit coupling (methods run: r²SCAN, r²SCAN+SOC) used 36 vCPU-minutes.", "A calculation may also rest on runs that weren't added for it."]}}